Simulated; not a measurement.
{"formula": "Sr2Ir3PtGa4", "space_group": "P-4m2", "property": "relaxed structure and formation energy", "method": {"name": "r²SCAN", "program": "our DFT code", "known_error": "On alloys and other crystals with few anions or none in our tests, it missed measured formation enthalpies by 0.05 eV per atom and volumes by 1.5% on average. Its competing phases and elements may have used any of our builds. Put on one zero, their energies agreed within 0.13 meV per atom in nine of ten, but about one magnetic run in fifty ended in another state."}, "notes": ["A learned potential took the relaxation's first steps, and DFT finished it. No distortion of lower symmetry was looked for, except any that an order of spins or orbitals brings, so the crystal may be unstable against one.", "The values with spin–orbit coupling rest on a further run, with no atom moved. All the others leave it out. In our tests on six compounds, our DFT code and VASP differed by 0.01 eV per atom on average in the coupling's effect on the formation energy.", "The hull is built from a list of measured and predicted phases of these elements, in the same method. Most of those were relaxed by a learned potential and then loosely by DFT, which in a few left the potential's cell as it was.", "In our tests the cohesive energies of 22 transition metals missed by 0.4 eV per atom on average, and a compound carries its elements' errors in proportion.", "The states at the Fermi level are averaged over about 0.1 eV.", "A label such as Ir1 counts that element's sites, in the structure's order.", "The formation energy is relative to fcc Sr (ferromagnetic in r²SCAN, unlike the real metal; the moments lower that metal by about 8 meV per Sr atom), fcc Ir, fcc Pt and α-Ga.", "Our list of phases has no other structure of this formula, so none was compared."], "values": {"formation_energy_eV_per_atom": -0.71, "energy_above_hull_meV_per_atom": 33, "cohesive_energy_eV_per_atom": 4.91, "band_gap_eV": 0.0, "states_at_fermi_level_per_eV_per_atom": 0.37, "unenhanced_sommerfeld_coefficient_mJ_per_K2_per_mol_of_atoms": 0.87, "density_g_per_cm3": 10.67, "volume_Å3_per_atom": 19.07, "magnetic_order": "none", "formation_energy_with_spin_orbit_eV_per_atom": -0.684, "band_gap_with_spin_orbit_eV": 0.0, "states_at_fermi_level_with_spin_orbit_per_eV_per_atom": 0.38, "dimensions_of_bonding": 3, "is_polar": false, "nearest_neighbours_Å": {"Ir–Ga": 2.52, "Pt–Ga": 2.52, "Sr–Ga": 3.28}, "neighbours": {"Sr": "8 Ga (4 at 3.28 and 4 at 3.38 Å), 6 Ir (4 at 3.30 and 2 at 3.34 Å) and 2 Pt at 3.34 Å", "Ir1": "4 Ga at 2.52 Å, 4 Pt at 3.04 Å and 4 Sr at 3.34 Å [distorted cuboctahedron]", "Ir2": "5 Ga at 2.52 Å and 4 Sr at 3.30 Å", "Pt": "4 Ga at 2.52 Å, 4 Ir at 3.04 Å and 4 Sr at 3.34 Å [distorted cuboctahedron]", "Ga1 and Ga2": "4 Ir at 2.52 Å, 4 Ga at 3.04 Å and 4 Sr at 3.38 Å", "Ga3": "3 Ir at 2.52 Å, 2 Pt at 2.52 Å and 4 Sr at 3.28 Å"}, "lowest_mixture_of_other_formulas": [{"formula": "SrIr2Ga2", "space_group": "Fddd", "share_of_atoms": 0.667, "formation_energy_eV_per_atom": -0.674, "structure_is_by_analogy": true}, {"formula": "Sr2IrPt3Ga4", "space_group": "P-4m2", "share_of_atoms": 0.333, "formation_energy_eV_per_atom": -0.882, "structure_is_from": "Alexandria"}], "energy_above_that_mixture_meV_per_atom": 33}, "structure": {"cell": {"a": 4.293, "c": 10.347}, "sites": [["Sr", "2g", 0, 0.5, 0.2472], ["Ir", "1a", 0, 0, 0], ["Ir", "2g", 0, 0.5, 0.6279], ["Pt", "1b", 0.5, 0.5, 0], ["Ga", "1c", 0.5, 0.5, 0.5], ["Ga", "1d", 0, 0, 0.5], ["Ga", "2g", 0, 0.5, 0.8717]], "relaxed_in": "r²SCAN", "before_relaxation": {"source": "a calculated one from the Alexandria database", "space_group": "P-4m2", "cell": {"a": 4.319, "c": 10.504}, "sites": [["Sr", "2g", 0, 0.5, 0.2471], ["Ir", "1a", 0, 0, 0], ["Ir", "2g", 0, 0.5, 0.6289], ["Pt", "1b", 0.5, 0.5, 0], ["Ga", "1c", 0.5, 0.5, 0.5], ["Ga", "1d", 0, 0, 0.5], ["Ga", "2g", 0, 0.5, 0.8708]]}}, "repeats": [{"of": "relaxation and ground state", "report": ["VASP relaxed Sr₂Ir₃PtGa₄ again in r²SCAN, from our DFT code's structure but with its own starting spins, with VASP's own PAW files and energies of the elements. Our DFT code's values are in brackets.", "It has space group P-4m2, with a = 4.297 Å (4.293 Å), c = 10.338 Å (10.347 Å), and no atom shifted by more than 0.002 Å within the cell.", "Formation energy: −0.709 eV per atom (−0.710).", "Volume: 19.09 Å³ per atom (19.07).", "Gap: 0.00 eV (0.00)."], "run_times": {"this_calculation": ["The learned potential PET-OMat, finite-difference Hessian to precondition DFT's relaxation, 2 runs (10 atoms): 10 to 14 s each on 4 vCPUs (AMD EPYC)."]}}], "notes_on_the_results": {"notes": ["No lower state came from starting with parallel spins."]}, "run_times": {"relaxation_and_ground_state": ["The learned potential PET-MAD, first guess at the structure, which DFT may not use (10 atoms): 19 s on 4 vCPUs (AMD EPYC).", "Our DFT code, r²SCAN single point, 5 runs (10 atoms): from 13 s (192 k-points, light settings) to 25 s (486 k-points) on 4 vCPUs (AMD EPYC), summing to 95 s.", "Our DFT code, r²SCAN relaxation (10 atoms, 196 k-points, 5 steps): 24 s on 4 vCPUs (AMD EPYC).", "Our DFT code, r²SCAN single point with band energies (10 atoms, 256 k-points, bands at 126 k-points): 16 s on 16 vCPUs (AMD EPYC).", "Our DFT code, r²SCAN single point with density of states (10 atoms, 147 k-points, 1,176-point k-mesh for the density of states): 42 s on 4 vCPUs (AMD EPYC).", "Our DFT code, r²SCAN+SOC single point with density of states (10 atoms, 147 k-points, 1,176-point k-mesh for the density of states): 46 s on 16 vCPUs (AMD EPYC).", "Together these used 29 vCPU-minutes."]}}